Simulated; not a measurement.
{"defect": "a vacancy of O", "place": "6.2 Å from the electrode's outer plane at interface 1, in the amorphous Ta₂O₅", "stack": "amorphous Ta₂O₅ between TiN(001) electrodes with 5.2 more O per nm²", "series": ["A vacancy of O, in a stack of amorphous Ta₂O₅ between TiN(001) electrodes with 5.2 more O per nm², by its depth"], "model": "The clean cell has 282 atoms and an area of 116 Å², with sides of 10.8 and 10.8 Å. It repeats the electrode and the oxide with no vacuum, so it's a shorted capacitor with two interfaces, whose outer planes of metal are 21.3 Å apart. The electrode is 5 atomic planes of rock-salt TiN(001). It has r²SCAN's lattice. The oxide has 6 O atoms beyond its formula for each interface. So thin a glass lies partly in layers along the electrodes. The learned potential PET-MAD melted the oxide and cooled it over 19 ps to its bulk's density, with springs that kept the electrode whole and the layers from mixing. r²SCAN took the lowest of 3 such stacks, tried 28 local disturbances on it (none of the last round lowered it by over 0.06 eV), and relaxed its atoms and period. It is one model, and a real interface has many structures. A barrier comes from a straight line through the oxide's inner potentials, extended towards the metal, though in a glass they can bend. ", "method": "Plane-wave PAW DFT, with waves that fade out about a cutoff of 510 eV and end at 561, a shifted 2×2×1 k-mesh and 0.2 eV of Gaussian smearing, extrapolated to none. The meta-GGA r²SCAN and the screened hybrid HSE06 each relaxed all the atoms, and the meta-GGA LAK is a single point on r²SCAN's structures. Each functional's last run had a search for lower electronic states, and a free spin unless a note says otherwise. A hybrid gives the oxide the widest gap of these, and is the least suited to the metal. The learned potential PET-MAD relaxed 9 starts at this site. r²SCAN relaxed 2 of the resulting forms and the unrelaxed site, and then the lowest with its ions moved as for a higher and a lower charge. HSE06 began from r²SCAN's lowest, from any near rival of another charge, from the unrelaxed site, and with those moves if a level lay near the Fermi level. Before r²SCAN's lowest form was chosen, another learned potential relaxed 64 distortions of the best so far, and r²SCAN relaxed 1 of the new forms that it gave. The lattice is the clean stack's. Every formation energy includes r²SCAN's step to a 4×4×1 mesh, which is +0.12 eV. The oxide's band edges are its bulk's in the same functional, lined up by the potential at its inner atoms. A glass's lie in the tails of its bands. The cell is neutral, so any charge on the defect comes from the electrodes, whose Fermi level sets it. Every value is for this cell's 8.6 × 10¹³ defects per cm², with no correction to a lone defect. Inside the oxide that density favours smaller charges, lowers a positive defect's levels and raises a negative one's. No value has vibrations or temperature.", "known_errors": "Against 10 measured barriers for electrons, in stacks with stoichiometric interfaces, HSE06 was 1.34 eV off on average (42% of their size), mostly too low. That failed our check, as it did no better between like cases than predicting no change. Against 8 measured barriers for electrons, in stacks with oxidised interfaces, HSE06 was 0.80 eV off on average (25% of their size), mostly too low. That failed our check, as it did no better between like cases than predicting no change. A defect's shift of the barrier had the measured sign in 9 of 9 cases in HSE06, as a median over sites, though 7 of those medians were under 0.1 eV. No formation energy or size of a shift was checked. Where this model's barriers differ from a real gate's, a defect inside the oxide can take another charge there, and its energy differs by about its charge times that. In r²SCAN, doubling the cell's area (at one k-point) lowered the formation energies of charged defects inside the oxide by 0.07 to 0.21 eV in HfO₂ (four cases, averaging 3.5% of their mean size) and by 0.4 to 0.5 eV in SiO₂ (three, 23%). It moved two in amorphous Al₂O₃ by −0.1 and +0.7 eV, the second of which had rebuilt the small cell's glass, and two at an interface by up to 0.06 eV. A harder search, from other random starts, agreed within 0.02 eV in 22 of 23 sampled cases, and lowered one O vacancy in a glass by 1.4 eV (23%). Both used only PET-MAD. Further starts from another learned potential lowered 5 of 50 cases by over 0.1 eV, by a median of 0.4 eV (19%) and up to 4.8, and the method says whether this case had those. No search annealed, so a lower form can still be missed, above all in a glass.", "notes": ["In HSE06 and r²SCAN the bonding also changed over 5 Å from the defect (Ta162–O233 and O197–Ta231), which is particular to this model, and the bands' shifts include that dipole. Atoms there moved by up to 0.8 Å, so in another cell the energy could differ by half an eV or more.", "By a continuum model that is good to about a factor of two, with a charge of +2 its periodic copies raise the formation energy by roughly 0.1 eV, against a lone defect's between the same electrodes."], "conventions": "A formation energy exchanges atoms with O₂ molecules. Edges and peaks count from the Fermi level, and the near atoms' places from the defect, with z rising through the oxide from interface 1 to 2. The barrier runs from the Fermi level to the oxide's conduction edge, and HSE06's is for its own relaxed stack. The bands' shift fades towards a far electrode because the two are shorted. A peak is one in the density of Kohn–Sham states on the oxide's atoms near the defect, between −5 and +2.8 eV, and isn't a charge transition level. An orbital of both spins that lay wholly on those atoms would count as two states. The defect's charge state counts from the clean site, and is inferred from the count of electrons, the spin and the electrode's gain of Bader electrons, where those agree. Other charge states are given if they were found within 0.7 eV in r²SCAN, or 0.35 in HSE06. The electrode's gain is a tenth to four fifths of the charge, since the oxide's polarisation offsets part of it, and its outer layer can take part. The energy of moving this site's O atom elsewhere is the vacancy's formation energy plus that of the O in its new place, in a separate cell with r²SCAN's structure, so the two don't interact. A negative scavenging energy means that the electrode's interior would take it. An O that is added at the interface often takes another's site and pushes that one along it or into the oxide, so its energy depends on this model's structure.", "the_site_in_the_clean_stack_in_r²SCAN": [{"atom": "O200", "bonds_angstrom": ["Ta 1.97", "Ta 2.19", "Ta 2.21"], "bader_charge": -1.25}], "formation_energy_eV": {"HSE06": 2.79, "LAK": 3.2, "r²SCAN": 3.09}, "inferred_charge_state": {"HSE06": "+2", "LAK": "+2", "r²SCAN": "+2"}, "scavenging_energies_eV": {"on an inner site of the electrode's N, which is pushed towards the interface or into it": {"HSE06": 3.02, "LAK": 3.54, "r²SCAN": 3.26}, "in a vacancy of N that the electrode already has": {"HSE06": -1.48, "LAK": -1.4, "r²SCAN": -1.63}}, "moving_its_O_to_the_nearer_interface_eV": {"HSE06": 1.71, "LAK": 1.62, "r²SCAN": 1.6}, "electron_barrier_of_the_clean_interface_eV": {"HSE06": 1.32, "LAK": 1.17, "r²SCAN": 1.09}, "agreement_of_the_functionals": {"formation_energy": "the same sign in all, with a spread of 0.41 eV, or 14% of its mean size"}, "relaxed_structure": {"HSE06": {"bonds_angstrom": {"Ta217": {"O251": 1.83, "O179": 1.85, "O218": 1.87, "O236": 1.91, "O229": 2.41}, "Ta167": {"O272": 1.82, "O169": 1.93, "O257": 1.93, "O211": 1.94, "O166": 1.94}, "Ta254": {"O257": 1.84, "O261": 1.9, "O177": 1.9, "O274": 1.91, "O270": 2.28, "O170": 2.31}}, "distances_across_the_vacancy_angstrom": {"Ta167–Ta254": {"now": 3.7, "clean": 3.54}, "Ta217–Ta167": {"now": 4.59, "clean": 3.62}, "Ta217–Ta254": {"now": 4.77, "clean": 3.99}}, "new_bonds_between_host_atoms_angstrom": {"Ta162–O233": 2.34, "O197–Ta231": 2.22, "Ta217–O229": 2.41}, "broken_bonds_angstrom": {"Ta153–O171": 3.16, "Ta168–O257": 3.79, "O201–Ta225": 3.47, "Ta237–O261": 3.19}, "largest_move_of_a_host_atom_angstrom": {"within 5 Å": 1.34, "beyond": 0.84}, "near_atoms_angstrom": {"O257": [0.35, 1.22, -0.57], "O179": [0.09, -0.92, 1.39], "Ta254": [1.93, 0.28, -0.75], "O274": [1.0, -1.1, -1.7], "Ta167": [-1.43, 1.82, -1.02], "O211": [-1.74, 1.64, 0.89], "O272": [-1.89, 0.3, -1.92], "O270": [2.42, -1.58, 0.46], "O177": [2.59, 1.1, 0.83], "Ta217": [-1.5, -1.73, 1.89], "O251": [-2.94, -1.0, 1.02], "Ta225": [1.69, -1.88, 2.27], "O269": [-1.32, -2.47, -2.11], "O261": [2.38, 1.52, -2.12], "Ta228": [0.55, -2.72, -2.52], "O169": [-0.82, 3.41, -1.92], "O236": [-1.58, -3.52, 1.25], "O229": [0.31, -2.99, 2.86], "O170": [3.84, -0.79, -1.47], "O166": [-3.19, 2.63, -1.03], "O218": [-1.83, -1.29, 3.68]}}, "r²SCAN": {"bonds_angstrom": {"Ta217": {"O251": 1.84, "O179": 1.85, "O218": 1.88, "O236": 1.92, "O229": 2.4}, "Ta167": {"O272": 1.83, "O211": 1.89, "O169": 1.94, "O166": 1.95, "O257": 2.08}, "Ta254": {"O177": 1.89, "O274": 1.89, "O261": 1.93, "O170": 2.03, "O257": 2.13, "O270": 2.19}}, "distances_across_the_vacancy_angstrom": {"Ta167–Ta254": {"now": 3.83, "clean": 3.51}, "Ta217–Ta167": {"now": 4.7, "clean": 3.54}, "Ta217–Ta254": {"now": 4.84, "clean": 3.87}}, "new_bonds_between_host_atoms_angstrom": {"Ta162–O233": 2.38, "Ta217–O229": 2.4}, "broken_bonds_angstrom": {"Ta153–O171": 3.25, "O201–Ta225": 3.37}, "largest_move_of_a_host_atom_angstrom": {"within 5 Å": 1.19, "beyond": 0.69}}}, "other_minima_without_the_electronic_search": {"HSE06": [{"eV_higher": 0.05}]}, "electrons": {"HSE06": {"oxide_edges_nearest_the_defect_in_the_clean_stack_eV": {"valence": -3.34, "conduction": 1.45}, "those_edges_as_the_layer_of_defects_shifts_them_eV": {"valence": -3.67, "conduction": 1.11}, "peaks_that_it_adds_in_that_gap": "none found", "bader_electrons_gained_by_the_electrode": 0.65, "bader_charges": {"Ta217": 2.97, "Ta167": 3.08, "Ta254": 3.1}, "their_changes_from_the_clean_stack": {"Ta217": -0.09, "Ta167": -0.06, "Ta254": 0.0}, "spin_on_the_near_atoms_muB": 0.0, "shift_of_the_oxide's_bands_eV_by_distance_from_that_interface": {"4 Å": -0.24, "8 Å": -0.23, "11 Å": -0.34, "14 Å": -0.25, "17 Å": -0.16}}, "LAK": {"oxide_edges_nearest_the_defect_in_the_clean_stack_eV": {"valence": -2.6, "conduction": 1.31}, "those_edges_as_the_layer_of_defects_shifts_them_eV": {"valence": -2.98, "conduction": 0.94}, "peaks_that_it_adds_in_that_gap": "none found", "bader_electrons_gained_by_the_electrode": 0.6, "bader_charges": {"Ta217": 2.98, "Ta167": 3.08, "Ta254": 3.09}, "their_changes_from_the_clean_stack": {"Ta217": -0.1, "Ta167": -0.05, "Ta254": -0.05}, "spin_on_the_near_atoms_muB": 0.0, "shift_of_the_oxide's_bands_eV_by_distance_from_that_interface": {"4 Å": -0.27, "8 Å": -0.58, "11 Å": -0.52, "14 Å": -0.42, "17 Å": -0.22}}, "r²SCAN": {"oxide_edges_nearest_the_defect_in_the_clean_stack_eV": {"valence": -2.49, "conduction": 1.23}, "those_edges_as_the_layer_of_defects_shifts_them_eV": {"valence": -2.85, "conduction": 0.87}, "peaks_that_it_adds_in_that_gap": "none found", "bader_electrons_gained_by_the_electrode": 0.58, "bader_charges": {"Ta217": 2.9, "Ta167": 3.0, "Ta254": 3.01}, "their_changes_from_the_clean_stack": {"Ta217": -0.1, "Ta167": -0.05, "Ta254": -0.04}, "spin_on_the_near_atoms_muB": 0.0, "shift_of_the_oxide's_bands_eV_by_distance_from_that_interface": {"4 Å": -0.26, "8 Å": -0.56, "11 Å": -0.5, "14 Å": -0.4, "17 Å": -0.21}}}, "run_times": ["search of the defect's forms with the learned potential PET-MAD, 5 runs (281 to 283 atoms): 94 to 570 s each on 16 vCPUs (AMD EPYC, Intel Xeon).", "relaxation with r²SCAN, 20 runs (281 to 283 atoms): 140 to 1,892 s each on 16 vCPUs (AMD EPYC, Intel Xeon).", "single point with r²SCAN, 13 runs (281 to 283 atoms): 332 to 1,446 s each on 32 vCPUs (AMD EPYC, Intel Xeon).", "relaxation with r²SCAN, 6 runs (281 atoms): 559 to 1,899 s each on 32 vCPUs (Intel Xeon).", "relaxations with a learned potential, and not DFT, 5 runs (281 to 283 atoms): 8 to 11 s each on one shared H100.", "single point with HSE06, 7 runs (281 to 283 atoms): 191 to 272 s each on one H200.", "relaxation with HSE06, 5 runs (281 to 282 atoms): 54 to 227 s each on one H200.", "single point with LAK, 7 runs (281 to 283 atoms): 669 to 1,601 s each on 32 vCPUs (AMD EPYC, Intel Xeon).", "survey of an interstitial's places with the learned potential PET-MAD, 2 runs (283 atoms): 75 to 298 s each on 16 vCPUs (AMD EPYC, Intel Xeon).", "single point with HSE06 (283 atoms): 294 s on one H100.", "single point with PBEsol, 5 runs (281 to 283 atoms): 450 to 1,125 s each on 32 vCPUs (AMD EPYC, Intel Xeon)."]}